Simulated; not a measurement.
{"formula": "Mg8Ga2Al", "space_group": "Immm", "property": "relaxed structure and formation energy", "method": {"name": "r²SCAN", "program": "dft", "known_error": "On alloys and other crystals with few anions or none in our tests, it missed measured formation enthalpies by 0.05 eV per atom and volumes by 1.5% on average. Its competing phases and elements may have used any of our builds. Put on one zero, their energies agreed within 0.13 meV per atom in nine of ten, but about one magnetic run in fifty ended in another state."}, "notes": ["A learned potential took the relaxation's first steps, and DFT finished it. No distortion of lower symmetry was looked for, except any that an order of spins or orbitals brings, so the crystal may be unstable against one.", "The hull is built from a list of measured and predicted phases of these elements, in the same method. Most of those were relaxed by a learned potential and then loosely by DFT, which in a few left the potential's cell as it was.", "The states at the Fermi level are averaged over about 0.1 eV.", "A label such as Mg1 counts that element's sites, in the structure's order.", "The formation energy is relative to hcp Mg, α-Ga and fcc Al.", "Our list of phases has no other structure of this formula, so none was compared."], "values": {"formation_energy_eV_per_atom": -0.057, "energy_above_hull_meV_per_atom": 38, "cohesive_energy_eV_per_atom": 2.14, "band_gap_eV": 0.0, "states_at_fermi_level_per_eV_per_atom": 0.36, "unenhanced_sommerfeld_coefficient_mJ_per_K2_per_mol_of_atoms": 0.85, "density_g_per_cm3": 2.65, "volume_Å3_per_atom": 20.56, "magnetic_order": "none", "dimensions_of_bonding": 3, "is_polar": false, "nearest_neighbours_Å": {"Mg–Ga": 2.82, "Mg–Al": 2.95, "Mg–Mg": 2.99}, "neighbours": {"Mg1": "2 Ga at 2.91 Å, 7 Mg (3 at 2.99 and 4 at 3.16 Å) and 2 Al at 3.11 Å", "Mg2": "8 Mg (2 at 2.99, 2 at 3.02 and 4 at 3.03 Å), 2 Al at 3.12 Å and 2 Ga at 3.20 Å", "Mg3": "3 Ga (2 at 2.82 and 1 at 2.95 Å), 1 Al at 2.95 Å and 8 Mg at 3.02 to 3.41 Å", "Ga": "10 Mg at 2.82 to 3.20 Å", "Al": "12 Mg (4 at 2.95, 4 at 3.11 and 4 at 3.12 Å) [cuboctahedron]"}, "lowest_mixture_of_other_formulas": [{"formula": "Mg5Ga2", "space_group": "Ibam", "share_of_atoms": 0.636, "formation_energy_eV_per_atom": -0.142, "structure_is_from": "the Materials Project"}, {"formula": "Mg3Al2", "space_group": "P4_132", "share_of_atoms": 0.227, "formation_energy_eV_per_atom": -0.018, "structure_is_from": "OQMD"}, {"formula": "Mg", "share_of_atoms": 0.136}], "energy_above_that_mixture_meV_per_atom": 38}, "structure": {"cell": {"a": 4.575, "b": 7.215, "c": 13.703}, "sites": [["Mg", "4g", 0, 0.2926, 0], ["Mg", "4i", 0, 0, 0.1548], ["Mg", "8l", 0, 0.2238, 0.3413], ["Ga", "4j", 0.5, 0, 0.3178], ["Al", "2b", 0, 0.5, 0.5]], "relaxed_in": "r²SCAN", "before_relaxation": {"source": "a calculated one from the Alexandria database", "space_group": "Immm", "cell": {"a": 4.639, "b": 7.292, "c": 13.674}, "sites": [["Mg", "4g", 0, 0.2939, 0], ["Mg", "4i", 0, 0, 0.1546], ["Mg", "8l", 0, 0.222, 0.3432], ["Ga", "4j", 0.5, 0, 0.3153], ["Al", "2b", 0, 0.5, 0.5]]}}, "notes_on_the_results": {"notes": ["No moments survive from a start with parallel spins."]}, "run_times": {"relaxation_and_ground_state": ["The learned potential PET-MAD, first guess at the structure, which DFT may not use (11 atoms): 16 s on 4 vCPUs (AMD EPYC).", "r²SCAN single point, 3 runs (11 atoms): from 8 s (45 k-points, spin-polarised) to 15 s (135 k-points, spin-polarised, light settings) on 4 vCPUs (AMD EPYC), summing to 31 s.", "r²SCAN single point (11 atoms, 432 k-points): 7 s on 16 vCPUs (AMD EPYC).", "r²SCAN relaxation (11 atoms, 192 k-points, 6 steps): 7 s on 16 vCPUs (AMD EPYC).", "r²SCAN single point with band energies (11 atoms, 192 k-points, bands at 175 k-points): 11 s on 16 vCPUs (AMD EPYC).", "Together these used 9.8 vCPU-minutes."]}}